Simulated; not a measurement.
{"formula": "Cu2MnSn3S8", "space_group": "R-3m", "property": "band gap", "method": {"name": "HSE06, without phonons or spin–orbit coupling", "program": "dft", "known_error": "In our tests on 44 magnetic insulators of 3d metals, HSE06 missed the measured gap, mostly an edge of absorption, by 0.7 eV on average, and was usually too wide."}, "notes": ["Whether the gap is direct is judged in the zone of the magnetic cell, which is twice as large as the crystal's primitive cell and folds its bands.", "HSE06 can hold up moments and open a false gap in a compound that is really a metal, as many with one d electron or a mixed valence are.", "HSE06 with spin–orbit coupling isn't set up here for magnets.", "Spin–orbit coupling, which is left out, may change this gap.", "The remaining notes are on the crystal's structure and ground state.", "r²SCAN can give a metal moments that are too large, or that the real one lacks, and can choose the wrong order."], "caution": "The crystal's structure or ground state is in some doubt; see the notes after the results.", "structure": {"cell": {"a": 7.406, "c": 17.94}, "sites": [["Cu", "6c", 0, 0, 0.3879], ["Mn", "3a", 0, 0, 0], ["Sn", "9d", 0.5, 0, 0.5], ["S", "6c", 0, 0, 0.251], ["S", "18h", 0.1604, 0.8396, 0.0844]], "relaxed_in": "r²SCAN", "starting_structure": "a calculated one from the Materials Project"}, "values": {"band_gap_eV": 0.81, "gap_type": "indirect", "least_direct_gap_eV": 0.85, "band_gap_with_spin_orbit_eV": null}, "ground_state": {"method": "r²SCAN", "program": "dft", "energy_above_hull_meV_per_atom": 0, "band_gap_eV": 0.0, "band_gap_with_spin_orbit_eV": 0.0, "magnetic_order": "antiferromagnetic"}, "notes_on_the_results": {"notes": ["The structure was relaxed as a metal's, since r²SCAN leaves it no gap.", "The remaining notes are on the crystal's structure and ground state.", "The ground state's bands, in r²SCAN, touch or overlap only slightly, and that functional can close a real gap."]}, "run_times": {"this_property": ["HSE06 single point with band energies, 3 runs (28 atoms, 36 k-points, spin-polarised): from 1.9 min (bands at 8 k-points) to 2.0 min (bands at 5 k-points) on 32 vCPUs (AMD EPYC), summing to 6.0 min.", "PBEsol+U single point, 2 runs (28 atoms, 4 k-points, spin-polarised): 14 s each on 4 vCPUs (AMD EPYC).", "PBEsol+U search for the lowest filling of the orbitals (28 atoms, 4 k-points, spin-polarised, light settings): 21 s on 4 vCPUs (AMD EPYC).", "Together these used 3.3 vCPU-hours."]}}